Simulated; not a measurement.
{"material": "amorphous SiO₂/largely crystalline HfO₂ with an oxide layer of 50% Lu and 50% Ti", "family": "dipole layers between amorphous silica and largely crystalline hafnia", "design": {"dopant": "Lu", "codopant": "Ti", "share": 50}, "added_cations_1e14_per_cm2": {"Lu": 3.63, "Ti": 3.63}, "method": "Learned potentials made this structure. NEP89 quenched the two films, and PET-MAD relaxed them, and then, with every mass set to 25 u, melted the middle of the stack at 5000 K, held it at 3200 K for 4.5 ps, cooled it to 1400 K in 9 ps and then to 100 K, and relaxed it. r²SCAN at 500 eV (PAW, Γ point, dipole correction) then relaxed it for up to 12 steps, towards 0.12 eV/Å. Atoms tagged 0 stayed where the potentials put them, and those tagged 2 moved as one body. The undoped stacks' and crystalline oxides' values were calculated beforehand in the DFT code, with the same PAW files. A threshold shift is the vacuum step of a blank, which is the same stack with a layer of HfO₂, less this stack's.", "check_against_measurements": "This method missed its check: for six elements, differences between mean shifts were 0.32 V off, where 0.25 was allowed and predicting no change gives 0.44. That supports a large change's direction, and not its size. The other quantities are unchecked. No measured shift was compared for Lu. Measured with Ti alone, in other stacks: about +0.25 V for 1 nm of its oxide (Maeng et al., Applied Physics Letters 96, 082905, 2010).", "limits": "There is no silicon channel, gate metal or fixed charge, and the layer was put at the interface by hand. The potentials have no explicit long-range electrostatics. PET-MAD's energies favour large dipoles more than r²SCAN's do, so it probably exaggerates differences between layers. The slab's free faces can set its gap. The melt's height is fixed by an assumed volume for each oxide, which the added thickness mostly repeats.", "note": "This is one small glass. Its step scatters from glass to glass by 0.6 to 1.2 V, depending on the layer, so only the mean of many is a prediction. A state's shares are as the DFT code divides it among the atoms, and another division would give other shares.", "zero_of_the_shifts": "The blank only adds HfO₂ to HfO₂, which should shift nothing, yet its vacuum step lies 0.26 ± 0.05 V from that of the stack with no layer, for an unknown cause. So the zero of these shifts is unsure by about that much, and those from the blank were mostly more negative than the measured ones. This layer's mean shift is negative from the blank and positive from the stack with no layer, so the calculation doesn't show which way it moves a threshold.", "threshold_shift_of_all_cells_V": {"mean": -0.128, "standard_error": 0.069, "cells": 127, "mean_from_the_stack_with_no_layer": 0.135}, "r2SCAN": {"vacuum_step_hafnia_less_silica_eV": -1.193, "slab_gap_eV": 2.425, "highest_filled_state_shares": {"O": 0.93, "Si": 0.07, "Hf": 0.0, "Lu": 0.0, "Ti": 0.0}, "lowest_empty_state_shares": {"O": 0.22, "Si": 0.01, "Hf": 0.01, "Lu": 0.01, "Ti": 0.76}, "threshold_shift_V": -1.192, "largest_force_left_eV_per_angstrom": 0.566, "dopants": {"Lu": {"effective_coordination_number": 5.39, "oxygen_bond_angstrom": 2.179, "share_of_its_oxygens_on_Si": 0.24, "share_of_its_oxygens_on_Hf": 0.65}, "Ti": {"effective_coordination_number": 4.02, "oxygen_bond_angstrom": 1.845, "share_of_its_oxygens_on_Si": 0.4, "share_of_its_oxygens_on_Hf": 0.4}}, "Si_O_Si_bridges": 40, "oxygens_on_one_Si": 15, "O_O_bonds": 0}, "structure_from_the_learned_potentials": {"cell_angstrom": [10.5, 10.5, 29.0], "elements": "O Si Si Si O O O Si O O O Si Si O Si O Si Si Si O Si O O Si O O O Si Si O O O O O Si O O Si O O Si O O O O Si O O Si O O O O Si O Si O O O Si Si O O Si O O O O O O O O Hf O O Hf O O O O Hf O O Hf Hf O Hf O O O Hf O Hf O O O O O Hf O Hf O O O Hf O O Hf O O Hf Hf O O Hf O O O O Hf Hf O O O O Hf O Hf O O Hf O O O Hf O O O Hf O Hf O O Hf Lu Ti O O O Lu O O O Ti O O Lu O Ti Lu O O O Ti O O", "tags": "1110001111100100011011100101100111000101100000110010101100000111001000012121221112122112221111122121211122121111212222112211112222121122222211211111111111111111111111", "positions_angstrom": [[3.554, 6.679, 10.912], [4.693, 7.581, 11.372], [6.692, 7.005, 9.141], [1.159, 3.825, 5.994], [6.919, 7.622, 6.01], [6.469, 1.469, 6.232], [9.881, 4.437, 10.008], [8.25, 4.426, 10.297], [5.202, 5.208, 13.657], [7.892, 0.617, 11.216], [9.728, 9.553, 12.635], [8.874, 3.632, 6.32], [10.361, 4.846, 8.495], [9.572, 2.193, 15.561], [3.841, 4.795, 5.798], [1.033, 4.197, 7.581], [7.846, 0.888, 6.909], [7.36, 1.39, 9.894], [4.61, 2.252, 10.742], [4.77, 3.497, 5.399], [4.512, 9.386, 13.195], [10.269, 0.706, 10.495], [6.2, 1.636, 16.196], [8.081, 8.376, 6.894], [1.217, 0.791, 8.231], [7.761, 4.566, 11.85], [1.856, 8.238, 7.412], [2.386, 3.778, 16.485], [0.648, 10.36, 9.459], [8.982, 2.022, 6.613], [10.392, 9.069, 8.864], [3.245, 9.524, 14.162], [4.218, 9.38, 11.393], [0.939, 3.184, 13.957], [2.26, 1.358, 7.128], [3.602, 4.779, 7.397], [3.718, 9.927, 8.622], [9.392, 0.431, 11.862], [2.317, 4.683, 5.206], [7.784, 2.95, 9.838], [0.011, 1.902, 14.285], [7.567, 8.204, 8.453], [1.594, 2.268, 5.98], [10.159, 4.002, 5.368], [4.715, 6.122, 5.476], [6.066, 3.047, 6.282], [6.065, 7.617, 10.493], [5.745, 1.376, 9.999], [0.318, 7.854, 7.887], [0.245, 6.421, 8.661], [1.836, 9.705, 10.352], [8.157, 9.908, 6.353], [0.818, 0.436, 14.633], [4.162, 3.597, 8.34], [9.624, 1.621, 12.933], [3.346, 10.184, 10.208], [7.372, 3.883, 5.758], [3.384, 2.216, 7.941], [7.768, 0.681, 8.494], [3.17, 9.232, 7.245], [5.41, 7.195, 6.486], [4.208, 3.628, 9.951], [7.544, 5.686, 9.545], [4.745, 5.396, 15.205], [5.585, 6.609, 8.001], [2.811, 0.039, 6.352], [5.131, 2.708, 12.212], [9.612, 7.793, 6.767], [8.996, 4.578, 7.642], [4.389, 8.449, 6.554], [5.712, 3.369, 7.854], [3.371, 1.221, 10.738], [4.259, 0.071, 23.366], [1.241, 4.939, 16.258], [5.731, 0.072, 21.981], [3.096, 0.027, 19.724], [2.966, 8.829, 23.738], [8.251, 7.07, 21.786], [7.074, 1.747, 20.163], [3.829, 6.736, 15.39], [0.578, 1.703, 18.398], [8.254, 3.571, 21.787], [7.042, 8.766, 20.173], [4.259, 3.572, 23.368], [6.843, 5.324, 22.272], [9.792, 5.43, 19.925], [0.735, 5.408, 18.433], [5.726, 7.073, 21.978], [0.16, 1.821, 23.789], [0.159, 8.823, 23.791], [6.146, 1.765, 18.244], [9.577, 8.772, 19.764], [8.655, 3.673, 19.568], [7.203, 5.321, 20.149], [2.087, 7.147, 18.087], [3.005, 0.073, 21.78], [5.407, 8.82, 23.794], [1.743, 8.84, 20.049], [9.511, 3.571, 23.369], [4.334, 8.908, 19.844], [1.592, 5.326, 22.266], [1.916, 1.864, 20.007], [5.168, 3.525, 18.333], [8.157, 5.016, 17.797], [1.596, 1.824, 22.265], [0.475, 7.075, 21.976], [6.803, 3.051, 14.173], [6.846, 1.822, 22.274], [6.991, 10.383, 18.187], [9.667, 1.773, 19.909], [2.508, 0.238, 15.723], [8.519, 7.004, 19.653], [5.731, 3.573, 21.981], [7.209, 7.412, 18.036], [1.595, 8.824, 22.264], [0.48, 0.073, 21.975], [0.157, 5.323, 23.791], [5.404, 5.323, 23.794], [1.993, 0.076, 18.013], [3.635, 3.519, 19.699], [9.509, 7.072, 23.368], [8.257, 0.066, 21.788], [1.881, 5.461, 20.125], [9.946, 0.046, 18.058], [7.91, 2.592, 17.996], [8.479, 0.086, 19.664], [3.003, 3.574, 21.784], [9.514, 0.07, 23.367], [8.217, 5.324, 23.742], [8.22, 1.824, 23.743], [0.577, 8.838, 18.298], [2.963, 5.328, 23.737], [4.42, 1.471, 19.448], [4.578, 7.112, 18.02], [6.844, 8.822, 22.271], [2.999, 7.082, 21.782], [0.478, 3.574, 21.976], [2.967, 1.825, 23.737], [4.256, 7.074, 23.366], [5.407, 1.822, 23.794], [3.323, 6.99, 19.744], [6.114, 5.435, 16.082], [8.217, 8.822, 23.744], [5.822, 8.791, 18.473], [6.016, 5.442, 18.297], [0.006, 8.823, 14.205], [5.084, 7.886, 12.962], [10.003, 7.066, 17.883], [9.214, 8.43, 15.341], [8.394, 6.712, 16.305], [8.964, 5.151, 15.047], [4.242, 9.43, 16.952], [1.9, 2.212, 16.597], [6.278, 4.043, 12.808], [3.828, 1.513, 14.916], [3.748, 4.156, 15.682], [0.362, 5.171, 14.308], [10.408, 3.583, 18.299], [3.257, 7.888, 16.636], [8.014, 3.452, 16.022], [2.559, 4.1, 18.113], [5.635, 10.486, 13.568], [0.609, 7.23, 13.803], [5.53, 1.562, 14.524], [4.454, 5.354, 19.975], [1.623, 8.806, 16.227]]}, "structure_after_r2SCAN": {"cell_angstrom": [10.5, 10.5, 29.0], "elements": "O Si Si Si O O O Si O O O Si Si O Si O Si Si Si O Si O O Si O O O Si Si O O O O O Si O O Si O O Si O O O O Si O O Si O O O O Si O Si O O O Si Si O O Si O O O O O O O O Hf O O Hf O O O O Hf O O Hf Hf O Hf O O O Hf O Hf O O O O O Hf O Hf O O O Hf O O Hf O O Hf Hf O O Hf O O O O Hf Hf O O O O Hf O Hf O O Hf O O O Hf O O O Hf O Hf O O Hf Lu Ti O O O Lu O O O Ti O O Lu O Ti Lu O O O Ti O O", "tags": "1110001111100100011011100101100111000101100000110010101100000111001000012121221112122112221111122121211122121111212222112211112222121122222211211111111111111111111111", "positions_angstrom": [[3.495, 6.658, 10.953], [4.684, 7.535, 11.33], [6.705, 6.991, 9.117], [1.159, 3.825, 5.994], [6.919, 7.622, 6.01], [6.469, 1.469, 6.232], [9.902, 4.4, 9.993], [8.276, 4.43, 10.258], [5.14, 5.309, 13.112], [7.803, 0.646, 11.158], [9.724, 9.658, 12.42], [8.874, 3.632, 6.32], [10.361, 4.846, 8.495], [9.951, 2.217, 15.459], [3.841, 4.795, 5.798], [1.033, 4.197, 7.581], [7.846, 0.888, 6.909], [7.296, 1.418, 9.841], [4.616, 2.246, 10.689], [4.77, 3.497, 5.399], [4.607, 9.41, 13.037], [10.197, 0.82, 10.39], [5.308, 1.536, 15.787], [8.081, 8.376, 6.894], [1.217, 0.791, 8.231], [7.914, 4.627, 11.825], [1.856, 8.238, 7.412], [2.395, 4.07, 15.931], [0.599, 10.395, 9.449], [8.982, 2.022, 6.613], [10.392, 9.069, 8.864], [3.39, 9.466, 14.073], [4.2, 9.343, 11.317], [0.856, 3.363, 13.466], [2.26, 1.358, 7.128], [3.602, 4.779, 7.397], [3.718, 9.927, 8.622], [9.315, 0.536, 11.749], [2.317, 4.683, 5.206], [7.709, 2.985, 9.835], [0.115, 2.026, 13.95], [7.567, 8.204, 8.453], [1.594, 2.268, 5.98], [10.159, 4.002, 5.368], [4.715, 6.122, 5.476], [6.066, 3.047, 6.282], [6.039, 7.56, 10.454], [5.685, 1.371, 9.865], [0.318, 7.854, 7.887], [0.245, 6.421, 8.661], [1.79, 9.776, 10.365], [8.157, 9.908, 6.353], [0.966, 0.603, 14.121], [4.162, 3.597, 8.34], [9.442, 1.73, 12.848], [3.314, 10.195, 10.193], [7.372, 3.883, 5.758], [3.384, 2.216, 7.941], [7.768, 0.681, 8.494], [3.17, 9.232, 7.245], [5.41, 7.195, 6.486], [4.197, 3.638, 9.95], [7.573, 5.686, 9.513], [4.646, 5.7, 14.619], [5.585, 6.609, 8.001], [2.811, 0.039, 6.352], [5.33, 2.689, 12.088], [9.612, 7.793, 6.767], [8.996, 4.578, 7.642], [4.389, 8.449, 6.554], [5.712, 3.369, 7.854], [3.385, 1.218, 10.766], [4.079, 0.364, 22.72], [1.215, 5.153, 15.6], [5.552, 0.365, 21.335], [2.873, 0.311, 19.076], [2.787, 9.121, 23.092], [8.072, 7.363, 21.141], [6.942, 2.094, 19.523], [3.533, 6.864, 14.78], [0.283, 1.948, 17.53], [8.075, 3.864, 21.142], [6.871, 9.048, 19.556], [4.08, 3.864, 22.723], [6.664, 5.617, 21.627], [9.586, 5.624, 19.275], [0.556, 5.664, 17.808], [5.547, 7.365, 21.333], [-0.02, 2.114, 23.143], [-0.02, 9.115, 23.146], [5.903, 2.018, 17.642], [9.399, 9.042, 19.154], [8.424, 3.905, 18.912], [7.006, 5.603, 19.502], [1.886, 7.408, 17.42], [2.826, 0.365, 21.134], [5.227, 9.113, 23.148], [1.558, 9.122, 19.391], [9.332, 3.864, 22.723], [4.144, 9.164, 19.278], [1.413, 5.619, 21.621], [1.767, 2.169, 19.333], [4.986, 3.796, 17.733], [7.929, 5.229, 17.142], [1.417, 2.116, 21.62], [0.296, 7.367, 21.33], [6.767, 3.236, 14.172], [6.667, 2.114, 21.628], [6.79, 10.644, 17.599], [9.514, 2.06, 19.16], [2.635, 0.516, 15.321], [8.352, 7.263, 19.042], [5.552, 3.865, 21.336], [7.04, 7.686, 17.452], [1.416, 9.117, 21.619], [0.301, 0.366, 21.33], [-0.022, 5.616, 23.146], [5.225, 5.616, 23.149], [1.711, 0.373, 17.396], [3.451, 3.74, 19.1], [9.329, 7.365, 22.723], [8.078, 0.358, 21.142], [1.649, 5.794, 19.502], [9.684, 0.256, 17.396], [7.684, 2.764, 17.28], [8.3, 0.358, 19.01], [2.824, 3.867, 21.139], [9.334, 0.362, 22.722], [8.038, 5.617, 23.096], [8.04, 2.117, 23.098], [0.353, 9.083, 17.667], [2.784, 5.62, 23.092], [4.264, 1.711, 18.889], [4.381, 7.399, 17.36], [6.665, 9.115, 21.626], [2.82, 7.374, 21.137], [0.299, 3.867, 21.33], [2.788, 2.117, 23.092], [4.077, 7.366, 22.721], [5.228, 2.114, 23.149], [3.129, 7.267, 19.096], [5.985, 6.018, 15.444], [8.038, 9.114, 23.099], [5.627, 9.061, 17.91], [5.805, 5.72, 17.669], [0.098, 9.039, 13.976], [5.228, 7.925, 12.866], [9.8, 7.282, 17.305], [9.214, 8.692, 15.009], [8.145, 6.982, 15.66], [9.041, 5.474, 14.491], [3.942, 9.745, 16.564], [2.068, 2.475, 16.05], [6.389, 4.117, 12.685], [3.536, 1.681, 13.883], [3.797, 4.387, 15.173], [0.42, 5.443, 13.643], [10.138, 3.887, 17.496], [3.058, 8.135, 15.972], [8.433, 3.746, 15.576], [2.406, 4.444, 17.543], [5.691, 10.559, 13.303], [0.728, 7.512, 13.417], [5.279, 1.721, 14.008], [4.238, 5.633, 19.341], [1.418, 9.099, 15.654]]}, "run_times": ["melt and quench of 2 cells with the learned potential PET-MAD, 64 runs (166 atoms): 2,174 to 5,168 s each on 4 vCPUs (AMD EPYC, Intel Xeon).", "r²SCAN relaxation, 128 runs (166 atoms): 127 to 1,199 s each on 16 vCPUs (AMD EPYC, Intel Xeon).", "HSE06 single point, 3 runs (166 atoms): 508 to 997 s each on 16 vCPUs (AMD EPYC, Intel Xeon)."]}